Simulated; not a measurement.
{"formula": "SrY2Au2", "space_group": "P4/mbm", "property": "relaxed structure and formation energy", "method": {"name": "r²SCAN", "program": "our DFT code", "known_error": "On alloys and other crystals with few anions or none in our tests, it missed measured formation enthalpies by 0.05 eV per atom and volumes by 1.5% on average. Its competing phases and elements may have used any of our builds. Put on one zero, their energies agreed within 0.13 meV per atom in nine of ten, but about one magnetic run in fifty ended in another state."}, "notes": ["A learned potential took the relaxation's first steps, and DFT finished it. No distortion of lower symmetry was looked for, except any that an order of spins or orbitals brings, so the crystal may be unstable against one.", "The values with spin–orbit coupling rest on a further run, with no atom moved. All the others leave it out. In our tests on six compounds, our DFT code and VASP differed by 0.01 eV per atom on average in the coupling's effect on the formation energy.", "The hull is built from a list of measured and predicted phases of these elements, in the same method. Most of those were relaxed by a learned potential and then loosely by DFT, which in a few left the potential's cell as it was.", "In our tests the cohesive energies of 22 transition metals missed by 0.4 eV per atom on average, and a compound carries its elements' errors in proportion.", "The states at the Fermi level are averaged over about 0.1 eV.", "The formation energy is relative to fcc Sr (ferromagnetic in r²SCAN, unlike the real metal; the moments lower that metal by about 8 meV per Sr atom), hcp Y (ferromagnetic in r²SCAN, unlike the real metal; the moments lower that metal by about 40 meV per Y atom) and fcc Au.", "Our list of phases has no other structure of this formula, so none was compared."], "structure": {"cell": {"a": 8.345, "c": 3.89}, "sites": [["Sr", "2a", 0, 0, 0], ["Y", "4h", 0.1516, 0.6516, 0.5], ["Au", "4g", 0.3645, 0.8645, 0]], "relaxed_in": "r²SCAN", "before_relaxation": {"source": "a calculated one from the Alexandria database", "space_group": "P4/mbm", "cell": {"a": 8.408, "c": 3.893}, "sites": [["Sr", "2a", 0, 0, 0], ["Y", "4h", 0.1519, 0.6519, 0.5], ["Au", "4g", 0.3648, 0.8648, 0]]}}, "values": {"formation_energy_eV_per_atom": -0.65, "energy_above_hull_meV_per_atom": 123, "cohesive_energy_eV_per_atom": 4.03, "band_gap_eV": 0.0, "states_at_fermi_level_per_eV_per_atom": 0.93, "unenhanced_sommerfeld_coefficient_mJ_per_K2_per_mol_of_atoms": 2.2, "density_g_per_cm3": 8.08, "volume_Å3_per_atom": 27.09, "magnetic_order": "none", "formation_energy_with_spin_orbit_eV_per_atom": -0.681, "band_gap_with_spin_orbit_eV": 0.0, "states_at_fermi_level_with_spin_orbit_per_eV_per_atom": 0.88, "dimensions_of_bonding": 3, "is_polar": false, "nearest_neighbours_Å": {"Y–Au": 3.09, "Sr–Au": 3.25}, "neighbours": {"Sr": "4 Au at 3.25 Å, 8 Y at 3.72 Å and 2 Sr at 3.89 Å", "Y": "6 Au (4 at 3.09 and 2 at 3.18 Å), 1 Y at 3.58 Å and 4 Sr at 3.72 Å", "Au": "6 Y (4 at 3.09 and 2 at 3.18 Å), 1 Au at 3.20 Å and 2 Sr at 3.25 Å"}, "lowest_mixture_of_other_formulas": [{"formula": "YAu", "space_group": "Cmcm", "share_of_atoms": 0.457, "formation_energy_eV_per_atom": -0.957, "structure_is_from": "the Materials Project"}, {"formula": "Sr7Au3", "space_group": "P6_3mc", "share_of_atoms": 0.286, "formation_energy_eV_per_atom": -0.537, "structure_is_from": "the Materials Project"}, {"formula": "Y2Au", "space_group": "Pnma", "share_of_atoms": 0.257, "formation_energy_eV_per_atom": -0.709, "structure_is_from": "the Materials Project"}], "energy_above_that_mixture_meV_per_atom": 123}, "notes_on_the_results": {"notes": ["No lower state came from starting with parallel or opposed spins. The first, coarse run had moments, which died in the relaxation."]}, "run_times": {"relaxation_and_ground_state": ["The learned potential PET-MAD, first guess at the structure, which DFT may not use (10 atoms): 12 s on 4 vCPUs (AMD EPYC).", "Our DFT code, r²SCAN single point, 14 runs: from 11 s (10 atoms, 108 k-points, light settings) to 3.7 min (20 atoms, 54 k-points, spin-polarised, light settings) on 4 vCPUs (Intel Xeon), summing to 13 min.", "Our DFT code, r²SCAN single point, 2 runs (20 atoms, 54 k-points, spin-polarised, light settings): 29 to 32 s each on 16 vCPUs (Intel Xeon).", "Our DFT code, r²SCAN relaxation, 2 runs (10 atoms, 160 k-points, spin-polarised, 5 steps): 24 to 29 s each on 16 vCPUs (Intel Xeon).", "Our DFT code, r²SCAN single point with band energies (10 atoms, 160 k-points, bands at 109 k-points): 10 s on 16 vCPUs (Intel Xeon).", "Our DFT code, r²SCAN single point with density of states (10 atoms, 64 k-points, 512-point k-mesh for the density of states): 30 s on 4 vCPUs (Intel Xeon).", "Our DFT code, r²SCAN+SOC single point with density of states (10 atoms, 64 k-points, 512-point k-mesh for the density of states): 27 s on 16 vCPUs (Intel Xeon).", "Together these used 96 vCPU-minutes."]}}